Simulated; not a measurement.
{"formula": "YOCl", "space_group": "P4/nmm", "property": "Bader charges", "method": {"name": "r²SCAN, with Bader's analysis of the density", "program": "our DFT code", "known_error": "In our tests on over 100 crystals, our DFT code's and VASP's mean charges of an element differed by 0.01 e in the median, and by about 0.3 e at most, in perchlorates, where our DFT code's match a calculation with all the electrons."}, "notes": ["A Bader charge is not an oxidation state: in a salt it's usually smaller, and in an alloy it also counts how the atoms share the space.", "Our own script averages the atoms' charges, and gives any maximum of the density on a bond between two like atoms of a non-metal or metalloid to those atoms.", "The remaining notes are on the crystal's structure and ground state.", "A real form can lie above another if it is made at high pressure or temperature. DFT can also misrank two forms, as r²SCAN puts rutile above anatase, and hcp Co above bcc.", "The gap in r²SCAN is typically 20 to 30% too narrow, by our tests."], "values": {"mean_charges_e": {"Y": 2.22, "O": -1.41, "Cl": -0.81}, "mean_basin_volumes_Å3": {"Y": 13.2, "O": 12.3, "Cl": 25.3}}, "structure": {"origin_choice": 2, "cell": {"a": 3.888, "c": 6.717}, "sites": [["Y", "2c", 0.25, 0.25, 0.166], ["O", "2a", 0.75, 0.25, 0], ["Cl", "2c", 0.25, 0.25, 0.6305]], "relaxed_in": "r²SCAN", "starting_structure": "a measured one from the Crystallography Open Database"}, "ground_state": {"method": "r²SCAN", "program": "our DFT code", "energy_above_hull_meV_per_atom": 17, "magnetic_order": "none"}, "notes_on_the_results": {"notes": ["The remaining notes are on the crystal's structure and ground state.", "The crystal lies 17 meV per atom above another structure of this formula, one from the Materials Project in space group R-3m."]}, "run_times": {"this_property": ["Our DFT code, r²SCAN single point with Bader charges (6 atoms, 384 k-points): 7 s on 4 vCPUs (AMD EPYC)."]}}